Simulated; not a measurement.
{"formula": "CsSbH2Cl8", "space_group": "P-1", "property": "point defect", "of": {"defect": "interstitial H"}, "method": {"name": "r²SCAN+rVV10 supercell at one k-point, searched from several starting structures in PBEsol, corrected for its size, and set against HSE06's band edges", "program": "VASP 6.6.1, with our DFT code for the band edges and the permittivity, and pydefect 0.10.1 for the correction"}, "notes": ["Charges from +1 to −1 were calculated, in a supercell of 48 atoms whose images lie 10.8 Å apart. There, at one mean-value k-point, away from Γ, VASP relaxed eleven defect structures with PBEsol, and then, with r²SCAN+rVV10, the best at each charge that the defect held. A relaxation stops, often at its first step in the second functional, once it is predicted to gain under 4 meV more in the first or 8 meV in the second, and that gain is counted. One that runs out of steps may have up to 50 meV left. The size correction (after Kumagai and Oba) uses a static permittivity of 4.1 to 5.5 by axis.", "The remaining notes are on the crystal's structure and ground state.", "The gap of a halide in r²SCAN+rVV10 is typically 25 to 35% too narrow, by our tests."], "caution": "Some of these results are doubtful; see the notes after them.", "values": {"host_band_gap_eV": 3.4, "stable_charges": [1, 0, -1], "transition_levels": [{"charges": "+1/0", "above_valence_band_eV": 2.15, "below_conduction_band_eV": 1.25}, {"charges": "0/-1", "above_valence_band_eV": 2.7, "below_conduction_band_eV": 0.7}], "formation_energy_with_fermi_level_at_valence_band_top_eV": {"+1": -1.39, "0": 0.76, "-1": 3.46}, "formation_energy_with_fermi_level_in_mid_gap_eV": 0.31, "growth_for_these_energies": {"chemical_potentials_from_elements_at_0_K_eV": {"H": -0.42}, "in_equilibrium_with": ["the phases into which the crystal would decompose, in its place", "solid HCl from the Materials Project", "solid CsSbCl₆ from the Materials Project", "solid CsSb₄Cl₁₃ (structure by analogy)", "solid Cs₃Sb₂Cl₉ from the Materials Project"]}, "opposite_growth": {"chemical_potentials_from_elements_at_0_K_eV": {"H": -0.71}, "in_equilibrium_with": ["the phases into which the crystal would decompose, in its place", "H₂ gas at 1000 K and 1 bar", "solid HCl from the Materials Project"], "adds_to_formation_energy_eV": 0.28}, "unpaired_electrons": {"+1": 0, "0": 1, "-1": 0}, "capture_of_a_carrier": {"charge_before": 0, "captures": "hole", "zero_phonon_line_eV": 2.15, "relaxation_energy_eV": 1.16, "mean_phonon_energy_meV": null, "huang_rhys_factor": null, "classical_barrier_to_nonradiative_capture_eV": null, "emission_peak_if_radiative_eV": 0.98, "emission_width_at_300_K_eV": 0.62}}, "structure": {"cell": {"a": 6.291, "b": 6.366, "c": 8.009, "alpha": 75.46, "beta": 82.4, "gamma": 81.78}, "sites": [["Cs", "1a", 0, 0, 0], ["Sb", "1g", 0, 0.5, 0.5], ["H", "2i", 0.3918, 0.1917, 0.2722], ["Cl", "2i", 0.1089, 0.5453, 0.7629], ["Cl", "2i", 0.2154, 0.1492, 0.5417], ["Cl", "2i", 0.3016, 0.6706, 0.3413], ["Cl", "2i", 0.4527, 0.2182, 0.1073]], "relaxed_in": "r²SCAN+rVV10", "starting_structure": "a calculated one from the Alexandria database"}, "ground_state": {"method": "r²SCAN+rVV10", "program": "our DFT code", "energy_above_hull_meV_per_atom": 10, "magnetic_order": "none"}, "notes_on_the_results": {"notes": ["Aligned by the mean electrostatic potential, HSE06's valence-band top lies 0.62 eV below r²SCAN+rVV10's, and its conduction-band bottom 0.31 eV above r²SCAN+rVV10's, whose gap is 2.46 eV with the supercell's settings. These values leave out spin–orbit coupling, which hardly changes the ground state's gap. Unless it is said below, a deep level stays put while those edges move, so its depth changes by that edge's shift.", "At a charge of +1, it has 1 Cl at 1.42 Å. At a charge of 0, with one unpaired electron and 88% of the atoms' spin on one Sb and four Cl, it has 1 Cl at 1.31 Å. At a charge of −1, it has 2 Cl at 1.44 to 1.73 Å.", "By these energies the crystal can't form from Cl₂ and H₂ at 1000 K and 1 bar (−1.20 eV for Cl and −0.71 eV for H), so, of the growths that its competing phases allow, the one that needs the least of those gases is taken, whether or not it is the best. These energies put the crystal 10 meV per atom above its competing phases of other formulas, which is within the functional's error, so it is taken as level with them, which narrows the chemical potentials' range or fixes them. From H₂ gas at 1000 K and 1 bar, whatever else that would form, H⁺ costs −1.10 eV with the Fermi level at the valence-band top.", "At a charge of 0 the defect can capture a hole from the valence-band top, which frees 2.15 eV. The atoms then rearrange, by 9.7 amu^½ Å in mass-weighted distance, and give 1.16 eV to phonons, so the emission peaks at 0.98 eV. Of that relaxation, 0.26 eV is the correction for the cell's size, mostly for the ions' polarisation beyond it. The motion and its forces are only those within the cell. An atom moves by 1.5 Å or more, so that distance is too long if a like site lies nearer. By the forces that set off that motion, the phonons' mean energy is 34 meV, and so the Huang–Rhys factor is 35. That makes the band 0.46 eV wide at half its height in the cold, and 0.62 eV at 300 K. The two states' parabolas cross 0.21 eV up, which is the classical barrier to capture without light. Any error in HSE06's gap passes into these energies. One pair of parabolas doesn't describe so long a move, so the phonons' energy, the Huang–Rhys factor and the barrier can't be trusted. The hole is taken from its band's edge, though by this method it first traps itself in this crystal, by 0.68 eV, which would lower the zero-phonon line by as much. In our tests in GaN, this method's emission peaks were 0.15 to 0.9 eV too low.", "Steam and hydrogen's other gaseous compounds are counted only as solids at 0 K, so in a crystal that hydrogen reduces easily the true formation energy is higher. With the Fermi level less than 1.39 eV above the valence-band top its energy is below zero, so it would form until it had pushed the Fermi level back.", "By this method, the last electron at a charge of −1 is bound hardly more deeply, if at all, than one that traps itself in the perfect crystal, which gains 0.70 eV with its self-interaction avoided. So it may belong or pass to the host, and that charge may not be stable. Only its likeliest places were calculated, so a lower one may have been missed. Only the nearest neighbours are listed, so longer bonds may be left out. HSE06 often makes so wide a gap too narrow, by a few tenths of an eV or, in the widest, by over 2 eV, so levels may lie further from one edge or both than is given, and one just inside the true gap may be missed. The edges' error also passes into the formation energies of charged states, and of those with a shallow or localised carrier."], "on_the_method": {"known_error": "This sort of defect wasn't checked systematically, but donors' levels deeper than 0.1 eV were 0.4 eV from measured ones on average, and anion vacancies' 0.6 eV; formation energies were 0.5 eV off for Schottky and Frenkel pairs, nearly all in halides, and a like calculation of neutral oxygen vacancies was 0.8 eV off."}}, "run_times": {"this_property": ["Our DFT code, r²SCAN single point (12 atoms, 45 k-points): 7 s on 4 vCPUs (AMD EPYC).", "Our DFT code, r²SCAN single point (12 atoms, 144 k-points): 7 s on 16 vCPUs (AMD EPYC).", "Our DFT code, r²SCAN single point with band energies, 2 runs (12 atoms, 45 k-points): 6 s (bands at 145 k-points) and 8 s (bands at 67 k-points) on 16 vCPUs.", "Our DFT code, r²SCAN single point with band energies, 2 runs (12 atoms): 24 s (45 k-points, bands at 30 k-points) and 31 s (75 k-points, bands at 4 k-points) on 4 vCPUs (Intel Xeon).", "Our DFT code, HSE06 single point with band energies (12 atoms, 45 k-points, bands at 6 k-points): 2.8 min on 16 vCPUs (Intel Xeon).", "Our DFT code, r²SCAN DFPT Γ-point phonons, permittivity and Born charges with their ground state (12 atoms, 60 k-points, further k-points of its own for the field's response): 40 s on 16 vCPUs (AMD EPYC).", "pydefect, finite-size charge corrections, 13 runs: 2 to 3 s each on 4 vCPUs (AMD EPYC), summing to 33 s.", "Its runs, timed or not, include those on the perfect crystal, and any on an element, but not those behind its hull of competing phases."]}}